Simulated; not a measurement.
{"formula": "Li7Sn2", "space_group": "Cmmm", "property": "optical response and colour of a metal", "method": {"name": "r²SCAN", "program": "dft", "known_error": "In our tests on 21 metals, its reflectance near 633 nm missed the measured one by 4 percentage points in the median, but by 19 to 28 in copper, TiN and AuAl₂, and in an earlier test by 38 in VN."}, "notes": ["The spectrum is that of independent particles, without local fields or spin–orbit coupling. The free electrons' damping isn't calculated, but taken as 0.1 eV. The transitions between bands are smeared by 0.1 eV, and their lifetimes, which would smooth peaks and dips, are left out.", "A reflectance is a flat surface's at normal incidence, and the colour is that of its mirror reflection in daylight. They and ε are means over polarisations. The film is free-standing and has that mean ε, and the sunlight is AM1.5G. The sphere is far smaller than the wavelength, and a value for a range is a mean over photon energy.", "The lowest plasmon is taken as the first energy at which ε₁ rises through zero with an ε₂ under 2, or under 5 if that zero is sharp. The strongest peak of energy loss can lie far higher. Over 8 eV ε₁ often grazes zero, so the plasmon can be many eV wide, and another zero could have counted. Its energy hasn't been tested against measurement."], "values": {"unscreened_plasma_energy_of_free_electrons_eV": 2.49, "least_unscreened_plasma_energy_over_polarisations_eV": 1.24, "polarisation_of_plasmon_and_onset": "along c", "lowest_plasmon_eV": 11.79, "interband_onset_eV": null, "reflectance_percent": {"450 nm": 48, "550 nm": 53, "633 nm": 51, "650 nm": 51}, "permittivity_at_633_nm": {"ε1": 6.3, "ε2": 21}, "interband_ε2": {"0.5 eV": 5.3, "0.75 eV": 8.1, "1 eV": 17, "1.25 eV": 16, "1.5 eV": 17, "2 eV": 21, "3 eV": 12, "5 eV": 4.8}, "colour_CIELAB": {"L*": 77, "a*": -2, "b*": 4, "C*": 4}, "sunlight_absorbed_by_an_opaque_piece_percent": 52, "daylight_through_a_10_nm_film_percent": 23, "width_of_hyperbolic_range_eV": 0.38, "absorption_of_a_small_sphere_in_water_um2_per_um3": {"400 to 700 nm": 15, "700 to 1350 nm": 4.7}, "mean_interband_ε2_from_800_to_2500_nm": 13}, "structure": {"cell": {"a": 9.786, "b": 13.825, "c": 4.713}, "sites": [["Li", "2a", 0, 0, 0], ["Li", "2c", 0.5, 0, 0.5], ["Li", "4g", 0.3443, 0, 0], ["Li", "4j", 0, 0.1737, 0.5], ["Li", "8p", 0.186, 0.1582, 0], ["Li", "8q", 0.1576, 0.3399, 0.5], ["Sn", "4h", 0.1617, 0, 0.5], ["Sn", "4i", 0, 0.3186, 0]], "relaxed_in": "r²SCAN", "starting_structure": "a measured one from the Crystallography Open Database"}, "ground_state": {"method": "r²SCAN", "program": "dft", "energy_above_hull_meV_per_atom": 3, "magnetic_order": "none"}, "notes_on_the_results": {"notes": ["The free electrons' plasma energy is 2.49 eV (2.2 along a, 1.2 along b and 3.5 along c). The plasmon is given for light polarised along c, where the crystal conducts best. That polarisation's ε₁ first rises through zero at 0.78 eV, but with an ε₂ of 7.2 that is too damped to count as a plasmon. The lowest zero that is sharp, or has little loss, is the plasmon at 11.79 eV.", "Up to 8 eV, the mean ε₂ of the transitions between bands has a local peak of 21 at 1.9 eV. For light polarised along c, the ε₂ of the transitions between bands is already over 1 at 0.3 eV, the lowest energy that is looked at, so no onset is given. A clear window, in which it stays under 1 just above the plasmon, is looked for only where the plasmon lies under 5 eV.", "At 633 nm, by axis, ε is −2.9 + 25i along a, 11 + 23i along b and 10 + 15i along c. Depending on the polarisation, it reflects 59% along a, 51% along b and 43% along c, a contrast of 16 points.", "The absorption of a small sphere of it in water has no strong, clear peak between 0.5 and 5 eV, but rises to 105 μm² per μm³ by 5 eV. The sphere's plasmon needs ε₁ near −3.5 and a small ε₂.", "From 0.3 eV, the lowest energy that is looked at, to 0.68 eV the crystal is hyperbolic: ε₁ is negative for one polarisation and positive for another, and in both larger in size than ε₂. The loss matters least at 0.39 eV, where ε is −5.4 + 24i along a, 18 + 4.1i along b and −58 + 21i along c. Its upper end is set by the negative ε₁, and just beyond it ε is −6.5 + 6.5i along c."]}, "run_times": {"this_property": ["r²SCAN single point with independent-particle optics (18 atoms, 225 k-points, 94 empty bands): 8.9 min on 16 vCPUs (AMD EPYC)."]}}